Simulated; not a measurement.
{"formula": "HfZrTiIn", "space_group": "P4/nmm", "property": "magnetic ground state among collinear orders", "method": {"name": "r²SCAN", "program": "dft", "known_error": "On metals with no moment on V to Ni or in an f shell in our tests, it told rightly whether a magnet has a net moment or is an antiferromagnet in 4 of 7, gave moments to 7 of 18 that have no magnetic order, and made weak magnets' moments several times too large. Its competing phases and elements may have used any of our builds. Put on one zero, their energies agreed within 0.13 meV per atom in nine of ten, but about one magnetic run in fifty ended in another state."}, "notes": ["The moments are spins alone, and a site's is that within a sphere whose radius is about 0.4 of its atom's shortest bond.", "The values with spin–orbit coupling rest on a further run, with no atom moved and the spins started along c. All the others leave it out."], "caution": "Some of these results are doubtful; see the notes after them.", "structure": {"origin_choice": 2, "cell": {"a": 4.267, "c": 9.195}, "sites": [["Hf", "2a", 0.75, 0.25, 0], ["Zr", "2c", 0.25, 0.25, 0.2565], ["Ti", "2b", 0.75, 0.25, 0.5], ["In", "2c", 0.25, 0.25, 0.7379]], "relaxed_in": "r²SCAN", "starting_structure": "a calculated one from the Alexandria database"}, "values": {"magnetic_order": "antiferromagnetic", "kind_of_order_is_decided_in_this_method": true, "net_moment_μB_per_formula_unit": 0.0, "site_moments_μB": {"Hf": [0.03, -0.03], "Zr": [0.15, -0.15], "Ti": [0.53, -0.53]}, "with_spin_orbit": {"sizes_of_spin_moments_μB": {"Ti": 0.53}}, "without_it_on_the_same_k_points": {"sizes_of_spin_moments_μB": {"Ti": 0.52}}, "list_of_orders": [{"order": "the ground state's order (spins opposed in half of the Ti–Ti pairs at 3.02 Å)", "energy_meV_per_magnetic_atom": -2.7}, {"order": "spins opposed in all of the Ti–Ti pairs at 3.02 Å (0.3 μB on Ti)", "energy_meV_per_magnetic_atom": -0.4}, {"order": "no moments", "energy_meV_per_magnetic_atom": 0}]}, "ground_state": {"method": "r²SCAN", "program": "dft", "energy_above_hull_meV_per_atom": 52}, "notes_on_the_results": {"notes": ["By their coarse meshes of k-points, the list's energies can be several meV off.", "Spins are opposed in half of the Ti–Ti pairs at 3.02 Å and in half at 4.27 Å. The spins form (100) layers 2.1 Å apart, two up and two down. DFT often gives a metal weak moments that the real one lacks, so this one's may not be real.", "This is the lowest state found from 11 collinear starts. The list's distances and energies, per Ti, are from rougher runs with fewer k-points, on the structure relaxed from parallel spins. With the two compared states relaxed and with the full k-points, this state lies 5.0 meV per Ti below the state without moments.", "In its magnetic order, a distortion strains the crystal by up to 0.3% and shifts atoms by up to 0.01 Å, which is averaged out in the structure that is given."]}}